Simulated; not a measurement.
{"formula": "PtF4", "space_group": "Fdd2", "property": "second-order optical susceptibility", "method": {"name": "r²SCAN perturbation theory to third order, for the electrons at low frequency with the ions held", "program": "The DFT code, with our own scripts for the figures over directions", "known_error": "In our tests on 17 crystals with gaps over 1.5 eV in r²SCAN, a main entry was typically 15% from the one measured with infrared light and at worst 3 times it, in NaNO₂, and small entries were far rougher."}, "notes": ["The response has local fields but no excitons, and keeps r²SCAN's own gap, which is about 1.8 eV on its k-mesh, though a mesh can miss the band edges.", "d is half of χ⁽²⁾, in Voigt's notation with x, y and z along a, b and c. Symmetry, and Kleinman's at low frequency, gives the entries that aren't listed, and all change sign in the inverted crystal.", "A powder's d is Kurtz and Perry's root mean square over orientations, which ignores phase matching. The largest d is a size, without its sign.", "Miller's ratio is the powder's d over the cube of the mean linear susceptibility.", "The values leave out spin–orbit coupling.", "The remaining notes are on the crystal's structure and ground state.", "In our tests on compounds of Rh, Ir, Pd, Pt or Au with oxygen or a halogen, the gap in r²SCAN was typically 30 to 50% narrower than HSE06's, which may itself be too wide.", "With spin–orbit coupling a gap in r²SCAN is usually too narrow, so it needn't be nearer the real one than the gap without."], "structure": {"cell": {"a": 9.289, "b": 9.564, "c": 5.739}, "sites": [["Pt", "8a", 0, 0, 0], ["F", "16b", 0.1181, 0.0858, 0.7768], ["F", "16b", 0.1199, 0.0878, 0.2601]], "relaxed_in": "r²SCAN", "starting_structure": "a measured one from the Crystallography Open Database"}, "values": {"powder_d_pm_per_V": 13.1, "largest_d_with_pump_and_harmonic_polarised_alike_pm_per_V": 16.9, "light_polarised_for_that_d": "at θ = 55° from z and φ = 0° from x", "d_pm_per_V": {"d31": -14.8, "d32": -12.0, "d33": 0.83}, "refractive_indices_for_light_polarised": {"along a": 1.984, "along b": 1.984, "along c": 1.723}, "miller_ratio_pm_per_V": 0.735}, "ground_state": {"method": "r²SCAN", "program": "dft", "energy_above_hull_meV_per_atom": 0, "magnetic_order": "none"}, "run_times": {"this_property": ["r²SCAN DFPT Raman tensors and χ⁽²⁾ with their ground state (10 atoms, 5×5×5 k-mesh, further k-points of its own for the field's response): 45 s on 16 vCPUs (AMD EPYC)."]}}